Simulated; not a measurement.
{"formula": "Cu2Au6Ga", "space_group": "P4_2/mnm", "property": "optical response and colour of a metal", "method": {"name": "r²SCAN", "program": "dft", "known_error": "In our tests on 21 metals, its reflectance near 633 nm missed the measured one by 4 percentage points in the median, but by 19 to 28 in copper, TiN and AuAl₂, and in an earlier test by 38 in VN."}, "notes": ["The spectrum is that of independent particles, without local fields or spin–orbit coupling. The free electrons' damping isn't calculated, but taken as 0.1 eV. The transitions between bands are smeared by 0.1 eV, and their lifetimes, which would smooth peaks and dips, are left out.", "A reflectance is a flat surface's at normal incidence, and the colour is that of its mirror reflection in daylight. They and ε are means over polarisations. The film is free-standing and has that mean ε, and the sunlight is AM1.5G. The sphere is far smaller than the wavelength, and a value for a range is a mean over photon energy.", "r²SCAN puts the filled d bands of Cu and Au too high, so any transitions from them begin too low, in a true metal by some tenths of an eV.", "The lowest plasmon is taken as the first energy at which ε₁ rises through zero with an ε₂ under 2, or under 5 if that zero is sharp."], "values": {"unscreened_plasma_energy_of_free_electrons_eV": 6.64, "least_unscreened_plasma_energy_over_polarisations_eV": 6.21, "polarisation_of_plasmon_and_onset": "along c", "lowest_plasmon_eV": null, "interband_onset_eV": null, "reflectance_percent": {"450 nm": 51, "550 nm": 61, "633 nm": 81, "650 nm": 83}, "permittivity_at_633_nm": {"ε1": -13, "ε2": 6.1}, "interband_ε2": {"0.5 eV": 98, "0.75 eV": 60, "1 eV": 36, "1.25 eV": 17, "1.5 eV": 10, "2 eV": 5.5, "3 eV": 8.8, "5 eV": 5.6}, "plasmonic_quality_−ε1/ε2_at_633_nm": 2.2, "colour_CIELAB": {"L*": 84, "a*": 10, "b*": 13, "C*": 16}, "sunlight_absorbed_by_an_opaque_piece_percent": 23, "daylight_through_a_10_nm_film_percent": 45, "width_of_hyperbolic_range_eV": 0.0, "absorption_of_a_small_sphere_in_water_um2_per_um3": {"400 to 700 nm": 26, "700 to 1350 nm": 1.6}, "mean_interband_ε2_from_800_to_2500_nm": 39}, "structure": {"cell": {"a": 8.289, "c": 4.177}, "sites": [["Cu", "4f", 0.306, 0.306, 0], ["Au", "4g", 0.3647, 0.6353, 0], ["Au", "8i", 0.02, 0.6766, 0], ["Ga", "2a", 0, 0, 0]], "relaxed_in": "r²SCAN", "starting_structure": "a calculated one from the Alexandria database"}, "ground_state": {"method": "r²SCAN", "program": "dft", "energy_above_hull_meV_per_atom": 13, "magnetic_order": "none"}, "notes_on_the_results": {"notes": ["The free electrons' plasma energy is 6.64 eV (6.2 across c and 7.4 along c). The plasmon is given for light polarised along c, where the crystal conducts best. That polarisation's ε₁ first rises through zero at 5.80 eV, but with an ε₂ of 4.8 that is too damped to count as a plasmon. With such a loss a zero counts only if its width is under a fifth of its energy, and this one's width is more than that energy. That polarisation has no plasmon up to 22 eV.", "Up to 8 eV, the mean ε₂ of the transitions between bands has a local peak of 9.0 at 2.8 eV. For light polarised along c, the ε₂ of the transitions between bands is already over 1 at 0.3 eV, the lowest energy that is looked at, so no onset is given.", "At 633 nm, depending on the polarisation, it reflects 80% across c and 84% along c, a contrast of 5 points by the unrounded values.", "The absorption of a small sphere of it in water has no strong, clear peak between 0.5 and 5 eV, but rises to 75 μm² per μm³ by 5 eV. The sphere's plasmon needs ε₁ near −3.5 and a small ε₂.", "From 7.54 eV to 8 eV, the highest that is looked at, ε₁ is negative for one polarisation and positive for another, and that is the widest of several such stretches. But to count as hyperbolic it has to be larger in size than ε₂ in both, and no such range is 0.05 eV wide. Within that stretch it comes nearest at 7.88 eV, where ε is 0.07 + 3.8i across c and −0.14 + 4.0i along c."]}, "run_times": {"this_property": ["r²SCAN single point with independent-particle optics (18 atoms, 216 k-points, 254 bands, k·p interpolation between the k-points): 8.0 min on 4 vCPUs (Intel Xeon)."]}}